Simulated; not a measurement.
{"formula": "Cu6SnWS8", "space_group": "F-43m", "property": "point defect", "of": {"defect": "Cu on Sn's site"}, "method": {"name": "HSE06 supercell at one k-point, with the atoms held where r²SCAN left them after a search in PBEsol, and corrected for its size", "program": "VASP 6.6.1, with our DFT code for the band gap and the permittivities, and pydefect 0.10.1 for the correction", "known_error": "This sort of defect wasn't checked systematically, but donors' levels deeper than 0.1 eV were 0.3 eV from measured ones on average, and anion vacancies' 0.5 eV."}, "notes": ["Where Cu has a partly filled d or f shell, its levels are less sure, since its structures and spins are r²SCAN's, and a hybrid too can misplace such a shell.", "Each charge's spin was chosen in PBEsol, at a k-point that splits degenerate levels, so a higher one may be the true one. Only the nearest neighbours are listed, so longer bonds may be left out.", "The remaining notes are on the crystal's structure and ground state.", "r²SCAN puts Cu's and Ag's filled d levels too high, so such a compound's gap is typically 0.6 to 1.1 eV too narrow, and can close."], "caution": "Some of these results are doubtful; see the notes after them.", "values": {"host_band_gap_eV": 1.6, "stable_charges": [0, -1, -2], "further_charges_may_be_stable": true, "transition_levels": [{"charges": "0/-1", "above_valence_band_eV": null, "below_conduction_band_eV": null}, {"charges": "-1/-2", "above_valence_band_eV": 1.24, "below_conduction_band_eV": 0.37}]}, "structure": {"cell": {"a": 10.808}, "sites": [["Cu", "24f", 0.2515, 0, 0], ["Sn", "4c", 0.25, 0.25, 0.25], ["W", "4a", 0, 0, 0], ["S", "16e", 0.3803, 0.3803, 0.3803], ["S", "16e", 0.8795, 0.8795, 0.8795]], "relaxed_in": "r²SCAN", "starting_structure": "a calculated one from the Materials Cloud three-dimensional crystals database, as copied in the data set Massive Atomic Diversity"}, "ground_state": {"method": "r²SCAN", "program": "our DFT code", "energy_above_hull_meV_per_atom": 0, "magnetic_order": "none"}, "notes_on_the_results": {"notes": ["Charges from +3 to −3 were calculated, in a supercell of 64 atoms whose images lie 10.8 Å apart. There, at one mean-value k-point, away from Γ, VASP relaxed 20 defect structures with PBEsol, and then, with r²SCAN, the best at each charge that the defect held. A relaxation stops, often at its first step in the second functional, once it is predicted to gain under 4 meV more in the first or 8 meV in the second, and that gain is counted. One that runs out of steps may have up to 50 meV left. The size correction (after Kumagai and Oba) uses a static permittivity of 8.4.", "VASP then ran HSE06 on five of the defect's structures and on the perfect cell, with the atoms held. Those are the states that were stable in r²SCAN or might become so, and the hybrid hasn't tested any other charge. The valence-band top is the perfect cell's highest level, moved by r²SCAN's step from its k-point to the true top, and the gap of 1.6 eV is HSE06's by our DFT code. These values leave out spin–orbit coupling, which narrows the ground state's gap by 0.03 eV.", "A carrier is widely spread in the hybrid. In so small a cell its exchange with itself and the size correction then make its level too deep, so that isn't settled. In our tests such acceptors came out 0.15 to 0.35 eV deeper than measured.", "A charge of +1 isn't counted, since its last carriers are probably the band's own, which only so small a cell holds near the defect.", "As the Fermi level rises through the gap, the defect's charge seems to go from +1 to 0, then −1, then −2. (+1/0) isn't settled, and came out 0.14 eV above the valence-band top and 1.46 eV below the conduction-band bottom. (0/−1) isn't settled, and came out 0.46 eV above the valence-band top and 1.14 eV below the conduction-band bottom. (−1/−2) lies 1.24 eV above the valence-band top and 0.37 eV below the conduction-band bottom.", "Counting from the valence-band top, the study from r²SCAN's energies, in the same gap, has (0/−1) at 0.32 eV; (−1/−2) at 1.58 eV. Not all of that study's levels are settled.", "At a charge of −2, with one unpaired electron and 46% of the atoms' spin on one Cu, it has 4 S at 2.31 Å, where Sn had 4 S at 2.44 Å. At a charge of −1, with two unpaired electrons and 55% of the atoms' spin on one Cu and three S, it has 4 S at 2.30 Å, where Sn had 4 S at 2.44 Å. At a charge of 0, with one unpaired electron and 50% of the atoms' spin on one Cu and two S, it has 4 S at 2.29 Å, where Sn had 4 S at 2.44 Å. At a charge of +1, with two unpaired electrons and 50% of the atoms' spin on one Cu and three S, it has 4 S at 2.28 Å, where Sn had 4 S at 2.44 Å.", "At a charge of +1 a carrier has a wide orbital, which in so small a cell gains up to 0.10 eV too much by exchange with itself, so it may be bound that much less.", "The closed shell at a charge of −3 didn't come out stable, but may be, since in r²SCAN the size correction and the valence-band top's move to HSE06's come to over two thirds of its level's height.", "The remaining notes are on the crystal's structure and ground state.", "Learned potentials relaxed some other structures of this formula and put them higher, and DFT didn't calculate them, so one may still be lower."]}, "run_times": {"this_property": ["Our DFT code, r²SCAN single point (16 atoms, 3×3×3 k-mesh): 11 s on 4 vCPUs (AMD EPYC).", "Our DFT code, HSE06 single point (16 atoms, 4×4×4 k-mesh): 38 s on 16 vCPUs (AMD EPYC).", "Our DFT code, r²SCAN single point with band energies (16 atoms, 4×4×4 k-mesh, bands at 4 k-points): 13 s on 4 vCPUs (AMD EPYC).", "Our DFT code, r²SCAN DFPT Γ-point phonons, permittivity and Born charges with their ground state (16 atoms, 5×5×5 k-mesh, further k-points of its own for the field's response): 98 s on 16 vCPUs (AMD EPYC).", "pydefect, finite-size charge corrections, 27 runs: 2 to 3 s each on 4 vCPUs (AMD EPYC), summing to 64 s.", "Its runs, timed or not, include those on the perfect crystal, and the semilocal search for the defect's structures."]}}